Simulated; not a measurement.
{"material": "Mg(0001) on TiSi(210) (FeB structure)", "family": "metal films on silicides and a germanide", "design": {"metal": "Mg(0001)", "substrate": "TiSi(210)"}, "interface": "Mg(0001) on TiSi(210) (FeB structure)", "metal_structure": "hcp", "model": "A clean film on a clean face, at 0 K. It is strained to a common cell with at least six of its atoms to a layer, and never to a smaller one or a multiple of that, even where the two lattices match, so it usually meets the face at many different sites. The work of adhesion is the work to part them, or twice the metal's surface energy if that is less. The contact angle follows from it by the Young–Dupré equation.", "method": "r²SCAN+rVV10 with PAW at 450 eV, in the DFT code. The learned potential PET-MAD searched for the face's reconstruction and the film's placing, and DFT relaxed the lowest that it found, with the ceramic's lower half held and the film's outer layers rigid. There is no dipole correction. Each material's crystal and surface energy, and an insulator's band edges, were calculated once beforehand, and aren't among this design's timed runs.", "check_against_measurements": {"summary": "No measurement of wetting was found for these crystals, so the values are unchecked. On insulating oxides and halides, the same method's changes were 0.73 J/m² off, against 0.84 for predicting none.", "properties": {}}, "work_of_adhesion_J_per_m2": 1.33, "work_to_part_J_per_m2": 1.66, "work_to_part_before_sides_relax_J_per_m2": 1.82, "work_to_part_by_PET_MAD_J_per_m2": 1.52, "given_back_as_sides_relax_J_per_m2": {"film": 0.1, "ceramic": 0.05}, "contact_angle_degrees": 0, "metal_surface_energy_J_per_m2": 0.66, "ceramic_surface_energy_mean_of_both_faces_J_per_m2": 1.82, "first_layer_above_highest_ceramic_atom_angstrom": 2.07, "first_layer_to_nearest_ceramic_atom": {"Mg–Si": {"least_angstrom": 2.58, "mean_angstrom": 2.81, "film_atoms": 17, "film_atoms_near_the_least": 13, "near_means_within_angstrom": 0.35}, "Mg–Ti": {"least_angstrom": 2.84, "mean_angstrom": 3.06, "film_atoms": 17, "film_atoms_near_the_least": 13, "near_means_within_angstrom": 0.35}}, "in_the_top_angstrom_of_a_cell_of_the_bare_face": "4 Si and 4 Ti", "area_angstrom2": 145.5, "film_principal_strains": [0.0284, -0.0521], "angle_as_laid_between_film_shortest_in_plane_bond_and_face_shortest_repeat_degrees": 10.1, "k_mesh": [3, 2, 1], "crystals": ["TiSi is indexed in Pnma, with a = 6.490 Å, b = 3.627 Å, c = 4.982 Å, as DFT relaxed it. It started from the Materials Project's entry mp-7092, which PET-MAD relaxed first."], "structure_relaxed_by_PET_MAD": {"cell_angstrom": [[-9.734, 4.982, 0.0], [-9.734, -9.964, 0.0], [0.0, 0.0, 29.203]], "elements": ["Si", "Si", "Si", "Si", "Si", "Si", "Ti", "Ti", "Ti", "Ti", "Ti", "Ti", "Ti", "Ti", "Ti", "Ti", "Ti", "Ti", "Si", "Si", "Si", "Si", "Si", "Si", "Si", "Si", "Si", "Si", "Si", "Si", "Ti", "Ti", "Ti", "Ti", "Ti", "Ti", "Ti", "Ti", "Ti", "Ti", "Ti", "Ti", "Si", "Si", "Si", "Si", "Si", "Si", "Si", "Si", "Si", "Si", "Si", "Si", "Ti", "Ti", "Ti", "Ti", "Ti", "Ti", "Ti", "Ti", "Ti", "Ti", "Ti", "Ti", "Si", "Si", "Si", "Si", "Si", "Si", "Si", "Si", "Si", "Si", "Si", "Si", "Ti", "Ti", "Ti", "Ti", "Ti", "Ti", "Ti", "Ti", "Ti", "Ti", "Ti", "Ti", "Si", "Si", "Si", "Si", "Si", "Si", "Mg", "Mg", "Mg", "Mg", "Mg", "Mg", "Mg", "Mg", "Mg", "Mg", "Mg", "Mg", "Mg", "Mg", "Mg", "Mg", "Mg", "Mg", "Mg", "Mg", "Mg", "Mg", "Mg", "Mg", "Mg", "Mg", "Mg", "Mg", "Mg", "Mg", "Mg", "Mg", "Mg", "Mg", "Mg", "Mg", "Mg", "Mg", "Mg", "Mg", "Mg", "Mg", "Mg", "Mg", "Mg", "Mg", "Mg", "Mg", "Mg", "Mg", "Mg", "Mg", "Mg", "Mg", "Mg", "Mg", "Mg", "Mg", "Mg", "Mg", "Mg", "Mg", "Mg", "Mg", "Mg", "Mg", "Mg", "Mg"], "positions_angstrom": [[-17.789, -4.233, 5.5], [-8.055, 0.749, 5.5], [-8.055, -4.233, 5.5], [-12.922, -3.242, 5.5], [-12.922, -8.224, 5.5], [-3.188, -3.242, 5.5], [-15.284, -4.381, 5.908], [-5.55, 0.601, 5.908], [-5.55, -4.381, 5.908], [-10.418, -3.094, 5.908], [-10.418, -8.076, 5.908], [-10.418, 1.888, 5.908], [-7.527, -6.827, 6.324], [-7.527, 3.137, 6.324], [-7.527, -1.845, 6.324], [-12.394, -0.648, 6.324], [-12.394, -5.629, 6.324], [-2.659, -0.648, 6.324], [-9.824, -0.666, 6.177], [-9.824, -5.647, 6.177], [-9.824, 4.316, 6.177], [-14.692, -1.827, 6.176], [-14.692, -6.809, 6.176], [-4.957, -1.827, 6.176], [-10.755, -4.307, 8.049], [-10.755, -9.289, 8.049], [-10.755, 0.675, 8.049], [-15.622, -3.167, 8.049], [-5.888, 1.815, 8.049], [-5.888, -3.167, 8.049], [-13.062, -3.128, 8.169], [-13.062, -8.11, 8.169], [-3.328, -3.128, 8.169], [-17.929, -4.345, 8.169], [-8.194, 0.637, 8.169], [-8.194, -4.345, 8.169], [-10.189, -1.851, 8.676], [-10.189, -6.833, 8.676], [-10.189, 3.131, 8.676], [-15.056, -0.64, 8.676], [-15.056, -5.622, 8.676], [-5.322, -0.64, 8.676], [-12.492, -0.722, 8.822], [-12.492, -5.704, 8.822], [-2.758, -0.722, 8.822], [-7.625, -6.751, 8.822], [-7.625, 3.213, 8.822], [-7.625, -1.769, 8.822], [-8.565, -8.21, 10.442], [-8.536, 1.74, 10.471], [-8.546, -3.244, 10.441], [-13.422, -4.226, 10.437], [-3.688, 0.75, 10.454], [-13.4, 0.746, 10.463], [-15.741, -3.114, 10.632], [-5.999, 1.862, 10.643], [-5.984, -3.117, 10.625], [-10.87, -4.352, 10.637], [-10.876, -9.332, 10.64], [-10.844, 0.614, 10.627], [-12.804, -1.843, 11.156], [-12.844, -6.816, 11.136], [-3.081, -1.843, 11.141], [-7.964, -5.638, 11.132], [-17.698, -5.616, 11.117], [-7.943, -0.66, 11.161], [-15.125, -0.692, 11.212], [-15.152, -5.638, 11.226], [-5.398, -0.678, 11.256], [-10.252, -1.81, 11.241], [-10.296, -6.795, 11.248], [-10.263, 3.167, 11.223], [-11.153, -3.186, 13.049], [-11.222, -8.136, 13.129], [-11.163, 1.782, 13.006], [-16.067, -4.25, 13.084], [-6.29, 0.681, 13.118], [-6.316, -4.325, 12.97], [-8.669, -8.108, 12.963], [-8.605, 1.86, 13.046], [-8.602, -3.183, 12.958], [-13.494, -4.295, 12.951], [-3.764, 0.643, 12.994], [-13.48, 0.62, 13.018], [-15.436, -1.855, 13.402], [-15.582, -6.814, 13.379], [-5.686, -1.943, 13.424], [-10.492, -0.63, 13.45], [-10.68, -5.618, 13.448], [-0.935, -0.591, 13.36], [-12.886, -1.745, 13.822], [-13.081, -6.711, 13.747], [-3.192, -1.792, 13.796], [-8.109, -5.745, 13.769], [-17.908, -5.622, 13.711], [-7.995, -0.818, 13.842], [-17.36, -6.519, 16.064], [-20.431, -7.412, 15.652], [-23.466, -8.218, 15.966], [-11.608, -0.431, 16.068], [-14.296, -1.622, 16.11], [-16.998, -2.714, 15.744], [-19.526, -4.16, 15.769], [-22.395, -5.186, 15.938], [-25.707, -6.219, 16.146], [-16.43, 0.623, 15.679], [-19.198, -0.58, 16.119], [-21.787, -2.002, 16.133], [-24.667, -3.302, 15.757], [-18.348, -9.362, 16.016], [-18.929, 2.608, 15.86], [-21.677, 1.236, 15.71], [-14.767, -4.969, 15.65], [-16.707, -4.56, 18.389], [-19.522, -5.824, 18.428], [-22.381, -6.932, 18.533], [-20.13, -8.968, 18.539], [-13.291, -0.157, 18.587], [-16.189, -1.301, 18.49], [-18.992, -2.532, 18.455], [-21.786, -3.716, 18.577], [-24.609, -4.843, 18.541], [-15.524, 1.886, 18.55], [-18.364, 0.821, 18.558], [-21.23, -0.394, 18.589], [-24.111, -1.626, 18.422], [-17.217, -7.893, 18.623], [-27.57, -6.037, 18.578], [-20.742, 2.75, 18.486], [-13.852, -3.443, 18.478], [-17.652, -6.053, 21.14], [-20.515, -7.225, 21.14], [-23.378, -8.397, 21.14], [-11.353, -0.485, 21.14], [-14.216, -1.657, 21.14], [-17.079, -2.829, 21.14], [-19.942, -4.001, 21.14], [-22.805, -5.174, 21.14], [-25.668, -6.346, 21.14], [-16.507, 0.394, 21.14], [-19.37, -0.778, 21.14], [-22.233, -1.95, 21.14], [-25.096, -3.122, 21.14], [-18.224, -9.276, 21.14], [-18.797, 2.446, 21.14], [-21.66, 1.274, 21.14], [-14.789, -4.88, 21.14], [-16.507, -4.588, 23.703], [-19.37, -5.76, 23.703], [-22.233, -6.932, 23.703], [-19.942, -8.983, 23.703], [-13.071, -0.192, 23.703], [-15.934, -1.364, 23.703], [-18.797, -2.536, 23.703], [-21.66, -3.708, 23.703], [-24.523, -4.881, 23.703], [-15.362, 1.86, 23.703], [-18.224, 0.687, 23.703], [-21.088, -0.485, 23.703], [-23.951, -1.657, 23.703], [-17.079, -7.811, 23.703], [-27.386, -6.053, 23.703], [-20.515, 2.739, 23.703], [-13.644, -3.415, 23.703]]}, "structure_relaxed_by_DFT": {"cell_angstrom": [[-9.734, 4.982, 0.0], [-9.734, -9.964, 0.0], [0.0, 0.0, 29.203]], "elements": ["Si", "Si", "Si", "Si", "Si", "Si", "Ti", "Ti", "Ti", "Ti", "Ti", "Ti", "Ti", "Ti", "Ti", "Ti", "Ti", "Ti", "Si", "Si", "Si", "Si", "Si", "Si", "Si", "Si", "Si", "Si", "Si", "Si", "Ti", "Ti", "Ti", "Ti", "Ti", "Ti", "Ti", "Ti", "Ti", "Ti", "Ti", "Ti", "Si", "Si", "Si", "Si", "Si", "Si", "Si", "Si", "Si", "Si", "Si", "Si", "Ti", "Ti", "Ti", "Ti", "Ti", "Ti", "Ti", "Ti", "Ti", "Ti", "Ti", "Ti", "Si", "Si", "Si", "Si", "Si", "Si", "Si", "Si", "Si", "Si", "Si", "Si", "Ti", "Ti", "Ti", "Ti", "Ti", "Ti", "Ti", "Ti", "Ti", "Ti", "Ti", "Ti", "Si", "Si", "Si", "Si", "Si", "Si", "Mg", "Mg", "Mg", "Mg", "Mg", "Mg", "Mg", "Mg", "Mg", "Mg", "Mg", "Mg", "Mg", "Mg", "Mg", "Mg", "Mg", "Mg", "Mg", "Mg", "Mg", "Mg", "Mg", "Mg", "Mg", "Mg", "Mg", "Mg", "Mg", "Mg", "Mg", "Mg", "Mg", "Mg", "Mg", "Mg", "Mg", "Mg", "Mg", "Mg", "Mg", "Mg", "Mg", "Mg", "Mg", "Mg", "Mg", "Mg", "Mg", "Mg", "Mg", "Mg", "Mg", "Mg", "Mg", "Mg", "Mg", "Mg", "Mg", "Mg", "Mg", "Mg", "Mg", "Mg", "Mg", "Mg", "Mg", "Mg"], "positions_angstrom": [[-17.789, -4.233, 5.5], [-8.055, 0.749, 5.5], [-8.055, -4.233, 5.5], [-12.922, -3.242, 5.5], [-12.922, -8.224, 5.5], [-3.188, -3.242, 5.5], [-15.284, -4.381, 5.908], [-5.55, 0.601, 5.908], [-5.55, -4.381, 5.908], [-10.418, -3.094, 5.908], [-10.418, -8.076, 5.908], [-10.418, 1.888, 5.908], [-7.527, -6.827, 6.324], [-7.527, 3.137, 6.324], [-7.527, -1.845, 6.324], [-12.394, -0.648, 6.324], [-12.394, -5.629, 6.324], [-2.659, -0.648, 6.324], [-9.824, -0.666, 6.177], [-9.824, -5.647, 6.177], [-9.824, 4.316, 6.177], [-14.692, -1.827, 6.176], [-14.692, -6.809, 6.176], [-4.957, -1.827, 6.176], [-10.755, -4.307, 8.049], [-10.755, -9.289, 8.049], [-10.755, 0.675, 8.049], [-15.622, -3.167, 8.049], [-5.888, 1.815, 8.049], [-5.888, -3.167, 8.049], [-13.062, -3.128, 8.169], [-13.062, -8.11, 8.169], [-3.328, -3.128, 8.169], [-17.929, -4.345, 8.169], [-8.194, 0.637, 8.169], [-8.194, -4.345, 8.169], [-10.189, -1.851, 8.676], [-10.189, -6.833, 8.676], [-10.189, 3.131, 8.676], [-15.056, -0.64, 8.676], [-15.056, -5.622, 8.676], [-5.322, -0.64, 8.676], [-12.492, -0.722, 8.822], [-12.492, -5.704, 8.822], [-2.758, -0.722, 8.822], [-7.625, -6.751, 8.822], [-7.625, 3.213, 8.822], [-7.625, -1.769, 8.822], [-8.596, -8.197, 10.443], [-8.562, 1.749, 10.467], [-8.571, -3.238, 10.436], [-13.451, -4.239, 10.438], [-3.71, 0.74, 10.451], [-13.43, 0.734, 10.452], [-15.77, -3.117, 10.633], [-6.017, 1.864, 10.644], [-6.004, -3.115, 10.626], [-10.894, -4.352, 10.629], [-10.897, -9.33, 10.644], [-10.869, 0.616, 10.634], [-12.844, -1.846, 11.121], [-12.893, -6.816, 11.108], [-3.121, -1.853, 11.11], [-8.004, -5.635, 11.105], [-17.743, -5.609, 11.085], [-7.983, -0.659, 11.136], [-15.159, -0.696, 11.21], [-15.194, -5.64, 11.228], [-5.431, -0.676, 11.248], [-10.286, -1.813, 11.23], [-10.338, -6.792, 11.251], [-10.299, 3.165, 11.224], [-11.214, -3.181, 13.002], [-11.288, -8.132, 13.09], [-11.222, 1.782, 12.996], [-16.129, -4.255, 13.05], [-6.349, 0.672, 13.075], [-6.377, -4.33, 12.937], [-8.737, -8.116, 12.963], [-8.667, 1.849, 13.026], [-8.67, -3.188, 12.95], [-13.565, -4.281, 12.948], [-3.828, 0.648, 12.983], [-13.544, 0.633, 12.988], [-15.48, -1.853, 13.392], [-15.63, -6.816, 13.372], [-5.728, -1.949, 13.395], [-10.535, -0.636, 13.42], [-10.726, -5.61, 13.441], [-0.972, -0.59, 13.352], [-12.92, -1.724, 13.781], [-13.116, -6.698, 13.713], [-3.235, -1.783, 13.753], [-8.148, -5.753, 13.734], [-17.946, -5.641, 13.676], [-8.024, -0.838, 13.817], [-17.398, -6.474, 16.051], [-20.451, -7.39, 15.664], [-23.467, -8.245, 15.937], [-11.594, -0.447, 16.049], [-14.3, -1.658, 16.089], [-17.022, -2.725, 15.725], [-19.604, -4.133, 15.765], [-22.464, -5.185, 15.907], [-25.704, -6.233, 16.121], [-16.424, 0.611, 15.657], [-19.212, -0.567, 16.097], [-21.814, -1.969, 16.086], [-24.736, -3.284, 15.769], [-18.347, -9.362, 15.982], [-18.927, 2.598, 15.852], [-21.67, 1.23, 15.678], [-14.796, -4.952, 15.645], [-16.682, -4.553, 18.385], [-19.479, -5.828, 18.435], [-22.334, -6.949, 18.491], [-20.088, -8.979, 18.524], [-13.27, -0.164, 18.554], [-16.165, -1.299, 18.486], [-18.969, -2.518, 18.441], [-21.752, -3.708, 18.53], [-24.56, -4.868, 18.52], [-15.493, 1.88, 18.531], [-18.334, 0.823, 18.532], [-21.204, -0.391, 18.565], [-24.082, -1.616, 18.424], [-17.165, -7.93, 18.575], [-27.54, -6.036, 18.551], [-20.719, 2.745, 18.477], [-13.825, -3.446, 18.472], [-17.653, -6.054, 21.085], [-20.516, -7.227, 21.085], [-23.379, -8.399, 21.085], [-11.355, -0.486, 21.085], [-14.218, -1.659, 21.085], [-17.081, -2.831, 21.085], [-19.944, -4.003, 21.085], [-22.807, -5.175, 21.085], [-25.67, -6.348, 21.085], [-16.508, 0.393, 21.085], [-19.371, -0.78, 21.085], [-22.234, -1.952, 21.085], [-25.097, -3.124, 21.085], [-18.226, -9.278, 21.085], [-18.798, 2.444, 21.085], [-21.662, 1.272, 21.085], [-14.79, -4.882, 21.085], [-16.508, -4.589, 23.648], [-19.371, -5.761, 23.648], [-22.234, -6.934, 23.648], [-19.944, -8.985, 23.648], [-13.072, -0.194, 23.648], [-15.936, -1.366, 23.648], [-18.798, -2.538, 23.648], [-21.662, -3.71, 23.648], [-24.525, -4.882, 23.648], [-15.363, 1.858, 23.648], [-18.226, 0.686, 23.648], [-21.089, -0.486, 23.648], [-23.952, -1.659, 23.648], [-17.081, -7.813, 23.648], [-27.388, -6.054, 23.648], [-20.516, 2.737, 23.648], [-13.645, -3.417, 23.648]]}, "work_of_adhesion_is_capped": "The calculated work to part is larger than the metal's own work of cohesion, so the work of adhesion is the latter. The work to part is the interface's, and a margin of under about 0.1 J/m² doesn't settle which would break first.", "run_times": ["search of a film's placings with PET-MAD (164 atoms): 66 s on 16 vCPUs (Intel Xeon).", "r²SCAN+rVV10 relaxation of a slab, 5 runs (68 to 164 atoms): 58 to 253 s each on 16 vCPUs (AMD EPYC, Intel Xeon)."]}